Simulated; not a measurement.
{"material": "amorphous Al₂O₃", "defect": "Ag in place of Al", "method": "These results are calculated by density functional theory, in the hybrid HSE06 unless a key names another functional. The film is modelled by 6 periodic cells, with no surface, which were chosen from 8 for a low energy and a wide gap. First the learned potential PET-MAD-S 1.6 quenched them from the melt at about 60 K/ps, with springs to keep hot anions from pairing. r²SCAN then aged each by keeping whichever of over 100 local disturbances lowered it, and r²SCAN+rVV10 relaxed it to zero stress. Plain r²SCAN then relaxed its atoms once more. Each site is a random Al atom of a cell. The film only relaxes about the defect, and isn't melted or annealed with it, so an impurity that was there during growth may be bonded otherwise. Our plane-wave PAW DFT code relaxed each charge at fixed volume and spin, first in r²SCAN (500 eV) from distorted starts and from the neighbouring charges' structures, and then in HSE06 (450 eV) from the best of those, at the k-point (¼, ¼, ¼), with Γ too for the band edges. Spin–orbit coupling and zero-point motion are left out. Charged cells have Kumagai and Oba's correction, and vertical levels that of Gake et al., both in our own code, with the film's dielectric constants from perturbation theory in r²SCAN, at Γ in one to three of its cells.", "known_error": "In our tests, mostly on vacancies, H and main-group guests in oxides and nitrides, a site's thermodynamic level in HSE06 moved by 0.05 eV in VASP at the same structures (root mean square), by 0.2 in a cell four times as large, and by 0.2 with 60% more starts, which moved a mean of six sites by 0.1. Most hardly moved, and a few by 1 eV or more. Those starts moved HSE06's vertical levels by 0.4 eV, and formation energies in both HSE06 and r²SCAN by 0.2, apart from two sites in Si₃N₄. Where we compared them, HSE06's gaps of such cells lay from about 1.5 eV under measured ones (SiO₂ and AlN) to about 1 over (Nb₂O₅), so whether a level near an edge is in a real film's gap isn't settled.", "check_against_measurements": "In HSE06, eleven vertical levels in amorphous oxides were 0.9 eV from measured absorption, photoemission and detrapping energies (root mean square), which misses our bar of 0.6, though an absorption also has the attraction that these leave out. The error in a change was 1.2 eV, against 2.1 for predicting none. HSE06's thermodynamic levels in two silicate glasses failed against redox potentials in melts: under 80% of pairs were in order, and changes were worse than predicting none. A melt compensates each charge and these cells don't, and the errors follow the defect's charge, by about 1 eV for each unit.", "definitions": "A level is the Fermi level at which two relaxed charges are equal in energy, whatever barrier lies between them. A vertical level keeps the atoms of its first charge, and has no attraction between electron and hole. Each method's edges are its own highest filled and lowest empty levels of the same cell with nothing added. They can be tail states, and they and the film's own traps can lie on the miscoordinated atoms that a fast quench leaves. U is the level at which a charge gains an electron less that at which it loses one. It is given only at sites where every carrier is on or beside the defect, and the spin on the Ag changes in both steps with no bond between anions made or broken, so its mean needn't be the difference of the mean levels. A carrier counts as spread if under about half of it lies in a sphere of 15 atoms' volume. So small a cell can't hold a shallow, hydrogen-like state. A state with no unpaired electron is spin-restricted. Each method has its own state of each charge, which is the lowest that it found, except that one with a spread carrier has to be 0.7 eV lower to count, and one with a carrier trapped elsewhere 0.5 eV. Charges that weren't tried can be lower, as the film itself can trap further carriers. A bond is any contact within 0.45 Å of the covalent radii's sum that no third atom bridges at over 80°. Formation energies have the Fermi level at the method's own valence edge, and exchange atoms with fcc Ag and fcc Al. They leave out what the glass itself gained, where undoing the defect shows a gain. If the Ag held all the change, its formal valence would be the charge plus 3. An atom's spin or share is that in its Voronoi cell.", "charges_tried": ["+1", "0", "−1", "−2"], "site": "2 of 6", "place_angstrom": [0.77, 8.59, 8.83], "bonds_of_the_Al_that_was_there_in_r2scan": "O at 1.74, O at 1.78, O at 1.81, O at 1.83 Å", "the_host_cells_atoms_by_number_of_bonds_in_r2scan": {"Al": {"4": 15, "5": 23, "6": 6}, "O": {"3": 53, "4": 13}}, "structure_before_relaxing_made_from_the_r2scan_host": {"lattice_angstrom": [[10.613, 0.201, -0.081], [0.205, 10.437, 0.081], [-0.082, 0.079, 10.507]], "positions_angstrom": {"Al1": [0.09, 1.56, 0.84], "Al2": [10.36, 4.73, 2.03], "Al3": [6.08, 9.12, 5.41], "Al4": [9.08, 7.19, 0.72], "Al5": [10.92, 10.19, 6.19], "Al6": [1.1, 4.56, 4.69], "Al7": [6.62, 8.23, 0.24], "Al8": [9.06, 8.56, 5.36], "Al9": [1.17, 6.33, 0.69], "Al10": [4.14, 3.89, 6.07], "Al11": [7.08, 5.2, 1.77], "Al12": [8.58, 2.74, 2.85], "Al13": [2.58, 0.48, 10.49], "Al14": [9.51, 4.34, 10.03], "Al15": [2.22, 7.5, 3.26], "Al16": [2.23, 0.08, 2.8], "Al17": [2.49, 2.92, 2.47], "Al18": [5.13, 1.25, 6.06], "Al19": [7.21, 7.86, 8.08], "Al20": [0.53, 5.56, 7.91], "Al21": [8.42, 10.6, 7.16], "Al22": [1.73, 3.21, 9.79], "Al23": [7.7, 0.56, 4.2], "Al24": [4.94, 3.39, 0.65], "Al25": [4.23, 6.46, 1.15], "Al26": [4.42, 6.78, 4.52], "Al27": [8.57, 10.39, 1.24], "Al28": [3.4, 0.84, 7.99], "Al29": [3.11, 9.39, 5.75], "Al30": [7.22, 7.48, 3.51], "Al31": [3.38, 5.25, 9.05], "Al32": [4.31, 8.61, 8.99], "Al33": [5.32, 0.55, 1.58], "Al34": [9.28, 2.84, 5.79], "Al35": [1.35, 7.0, 5.89], "Al36": [0.6, 8.96, 0.97], "Al37": [8.89, 1.88, 8.99], "Al38": [8.07, 4.79, 7.88], "Al39": [5.87, 0.5, 9.29], "Al40": [1.98, 2.05, 5.36], "Al41": [5.67, 2.74, 3.42], "Al42": [5.21, 6.2, 7.2], "Al43": [8.29, 5.3, 4.63], "O44": [8.32, 8.74, 7.01], "O45": [2.55, 9.13, 3.89], "O46": [5.61, 7.96, 4.1], "O47": [4.9, 7.86, 0.37], "O48": [7.68, 9.16, 4.2], "O49": [2.32, 1.61, 3.64], "O50": [1.3, 4.11, 2.92], "O51": [4.42, 4.56, 7.69], "O52": [2.65, 3.84, 5.13], "O53": [8.09, 3.51, 9.12], "O54": [4.93, 5.49, 5.53], "O55": [3.56, 0.18, 1.6], "O56": [6.92, 5.65, 3.52], "O57": [7.93, 7.68, 9.81], "O58": [6.89, 6.04, 7.9], "O59": [4.64, 10.19, 5.4], "O60": [0.76, 0.08, 1.77], "O61": [8.58, 7.0, 4.72], "O62": [9.1, 1.82, 7.19], "O63": [3.36, 1.94, 6.51], "O64": [9.35, 4.43, 3.54], "O65": [6.83, 9.94, 0.89], "O66": [7.57, 0.63, 8.7], "O67": [8.4, 4.39, 6.17], "O68": [5.33, 2.82, 5.15], "O69": [6.1, 9.01, 8.99], "O70": [10.71, 7.76, 10.08], "O71": [4.14, 6.87, 8.51], "O72": [3.13, 7.54, 5.64], "O73": [3.75, 6.57, 2.88], "O74": [10.49, 2.8, 9.6], "O75": [10.85, 8.54, 5.49], "O76": [1.85, 2.16, 0.93], "O77": [9.48, 8.92, 1.32], "O78": [8.15, 2.31, 4.53], "O79": [1.4, 6.33, 4.22], "O80": [1.78, 4.55, 8.55], "O81": [2.77, 6.14, 10.64], "O82": [0.5, 5.4, 6.19], "O83": [0.35, 2.83, 5.37], "O84": [1.73, 7.82, 1.67], "O85": [5.88, 7.9, 6.69], "O86": [1.59, 0.27, 5.76], "O87": [7.36, 7.29, 1.71], "O88": [10.36, 6.49, 1.81], "O89": [0.6, 4.6, 0.35], "O90": [8.48, 0.91, 2.59], "O91": [5.16, 1.19, 7.84], "O92": [9.6, 5.42, 8.55], "O93": [9.32, 0.88, 0.03], "O94": [9.36, 10.47, 5.44], "O95": [4.26, 3.12, 2.33], "O96": [1.21, 7.22, 7.77], "O97": [6.96, 3.41, 2.33], "O98": [9.81, 3.02, 1.61], "O99": [6.74, 0.37, 5.86], "O100": [2.28, 1.61, 9.1], "O101": [5.49, 5.13, 0.93], "O102": [5.94, 1.0, 3.18], "O103": [5.6, 1.76, 0.26], "O104": [8.56, 5.19, 0.74], "O105": [3.3, 9.5, 7.62], "O106": [3.5, 3.78, 10.14], "O107": [4.25, 10.33, 9.73], "O108": [1.6, 9.6, 10.1], "O109": [10.49, 9.99, 7.86], "Ag110": [0.77, 8.59, 8.83]}}, "gap_in_hse06_ev": 5.55, "gap_in_r2scan_ev": 4.45, "levels": [{"charges": "+1/0", "above_valence_edge_in_hse06_ev": 1.23, "below_conduction_edge_in_hse06_ev": 4.32, "above_valence_edge_in_r2scan_ev": 0.43, "notes_on_hse06": ["Here a carrier lies mainly on the film's atoms beyond the defect's first neighbours at charge +1, in a trap that the film has anyway or that the defect made."]}, {"charges": "0/−1", "above_valence_edge_in_hse06_ev": 1.67, "below_conduction_edge_in_hse06_ev": 3.88, "above_valence_edge_in_r2scan_ev": 1.02}, {"charges": "−1/−2", "above_valence_edge_in_hse06_ev": 2.64, "below_conduction_edge_in_hse06_ev": 2.91, "above_valence_edge_in_r2scan_ev": 1.98}], "vertical_levels": [{"from_charge": "0", "to_charge": "−1", "above_valence_edge_in_hse06_ev": 3.23, "below_conduction_edge_in_hse06_ev": 2.32}, {"from_charge": "−1", "to_charge": "0", "above_valence_edge_in_hse06_ev": 0.41, "below_conduction_edge_in_hse06_ev": 5.14}, {"from_charge": "−1", "to_charge": "−2", "above_valence_edge_in_hse06_ev": 4.09, "below_conduction_edge_in_hse06_ev": 1.46}, {"from_charge": "−2", "to_charge": "−1", "above_valence_edge_in_hse06_ev": 1.3, "below_conduction_edge_in_hse06_ev": 4.25}], "u_by_charge_in_hse06_ev": {"−1": 0.97}, "states_in_hse06": [{"charge": "+1", "unpaired_electrons": 1, "carriers": "some trapped elsewhere in the film", "lowest_of_the_charges_tried_at_fermi_levels": "below 1.23 eV", "formation_energy_in_r2scan_ev": 8.28, "correction_included_in_hse06_ev": 0.33, "bonds_of_the_added_Ag": "O at 1.93, O at 1.95, O at 1.97, O at 2.10 Å", "atoms_with_most_spin": [{"atom": "O109", "spin": 0.68, "from_the_added_atom_angstrom": 2.8, "bonds": "Al at 1.80, Al at 1.99 Å"}, {"atom": "O62", "spin": 0.29, "from_the_added_atom_angstrom": 4.9, "bonds": "Al at 1.76, Al at 1.86, Al at 1.91 Å"}], "other_minima": [{"uncorrected_energy_over_this_in_hse06_ev": 0.64, "unpaired_electrons": 3}, {"uncorrected_energy_over_this_in_hse06_ev": 1.25, "unpaired_electrons": 3, "carriers": "on or beside the defect"}, {"uncorrected_energy_over_this_in_hse06_ev": 1.39, "unpaired_electrons": 3}], "unpaired_electrons_tried_in_either_method": [1, 3], "starts": {"HSE06": 6, "r²SCAN": 17}, "largest_force_ev_per_angstrom": 0.03, "relaxed_positions_of_atoms_that_moved_over_0.15_angstrom": {"Al6": [0.95, 4.57, 4.58], "Al12": [8.51, 2.54, 2.7], "Al13": [2.67, 0.64, 10.52], "Al32": [4.41, 8.54, 9.12], "Al43": [8.49, 5.37, 4.66], "O50": [1.43, 4.18, 2.82], "O56": [7.11, 5.59, 3.54], "O62": [8.97, 1.92, 7.16], "O64": [9.76, 4.69, 3.71], "O70": [10.96, 7.86, 9.92], "O75": [10.83, 8.61, 5.72], "O88": [10.42, 6.53, 1.67], "O96": [1.44, 6.99, 7.66], "O105": [3.12, 9.43, 7.68], "O108": [1.54, 9.92, 10.2], "O109": [10.21, 10.6, 7.82], "Ag110": [1.58, 8.55, 8.79]}}, {"charge": "0", "unpaired_electrons": 0, "carriers": "on or beside the defect", "lowest_of_the_charges_tried_at_fermi_levels": "above 1.23 eV and below 1.67 eV", "formation_energy_in_r2scan_ev": 8.71, "bonds_of_the_added_Ag": "O at 1.94, O at 1.95, O at 1.97, O at 2.10 Å", "other_minima": [{"uncorrected_energy_over_this_in_hse06_ev": 0.15, "unpaired_electrons": 2}], "unpaired_electrons_tried_in_either_method": [0, 2], "starts": {"HSE06": 2, "r²SCAN": 12}, "largest_force_ev_per_angstrom": 0.013, "relaxed_positions_of_atoms_that_moved_over_0.15_angstrom": {"Al5": [10.83, 10.36, 6.35], "Al6": [0.94, 4.58, 4.59], "Al12": [8.48, 2.54, 2.63], "Al13": [2.7, 0.64, 10.53], "Al32": [4.39, 8.53, 9.1], "Al34": [9.17, 2.88, 5.68], "Al37": [9.02, 1.75, 8.87], "Al43": [8.52, 5.41, 4.63], "O50": [1.44, 4.19, 2.82], "O56": [7.13, 5.61, 3.52], "O62": [8.63, 2.07, 7.08], "O64": [9.78, 4.7, 3.69], "O70": [10.95, 7.86, 9.94], "O75": [10.85, 8.64, 5.76], "O78": [8.11, 2.38, 4.35], "O88": [10.42, 6.53, 1.67], "O90": [8.41, 0.78, 2.53], "O96": [1.43, 6.99, 7.68], "O105": [3.13, 9.42, 7.71], "O108": [1.56, 9.93, 10.22], "O109": [10.16, 10.65, 7.91], "Ag110": [1.54, 8.57, 8.79]}}, {"charge": "−1", "unpaired_electrons": 1, "carriers": "on or beside the defect", "lowest_of_the_charges_tried_at_fermi_levels": "above 1.67 eV and below 2.64 eV", "formation_energy_in_r2scan_ev": 9.73, "correction_included_in_hse06_ev": 0.06, "bonds_of_the_added_Ag": "O at 2.03, O at 2.08, O at 2.20, O at 2.40, O at 2.40 Å", "atoms_with_most_spin": [{"atom": "Ag110", "spin": 0.51}, {"atom": "O70", "spin": 0.12, "from_the_added_atom_angstrom": 2.2, "bonds": "Al at 1.78, Al at 1.98, Al at 2.00, Ag at 2.20 Å"}, {"atom": "O96", "spin": 0.12, "from_the_added_atom_angstrom": 2.0, "bonds": "Al at 1.75, Al at 1.79, Ag at 2.03 Å"}, {"atom": "O108", "spin": 0.11, "from_the_added_atom_angstrom": 2.1, "bonds": "Al at 1.78, Al at 1.79, Ag at 2.08 Å"}], "unpaired_electrons_tried_in_either_method": [1], "starts": {"HSE06": 1, "r²SCAN": 11}, "largest_force_ev_per_angstrom": 0.018, "relaxed_positions_of_atoms_that_moved_over_0.15_angstrom": {"Al13": [2.65, 0.64, 10.54], "O60": [0.6, 0.1, 2.0], "O62": [8.84, 2.01, 7.12], "O96": [1.33, 6.99, 7.67], "O108": [1.43, 10.05, 10.35], "O109": [10.23, 10.4, 7.82], "Ag110": [1.27, 8.7, 8.77]}}, {"charge": "−2", "unpaired_electrons": 0, "carriers": "on or beside the defect", "lowest_of_the_charges_tried_at_fermi_levels": "above 2.64 eV", "formation_energy_in_r2scan_ev": 11.71, "correction_included_in_hse06_ev": 0.56, "bonds_of_the_added_Ag": "O at 2.19, O at 2.31, O at 2.33, O at 2.35 Å", "unpaired_electrons_tried_in_either_method": [0, 2], "starts": {"HSE06": 1, "r²SCAN": 11}, "largest_force_ev_per_angstrom": 0.01, "relaxed_positions_of_atoms_that_moved_over_0.15_angstrom": {"Al1": [0.16, 1.36, 0.78], "Al5": [10.86, 10.28, 6.31], "Al13": [2.65, 0.64, 10.56], "Al20": [0.55, 5.41, 7.83], "Al34": [9.18, 2.91, 5.69], "Al37": [8.99, 1.75, 8.89], "O60": [0.54, 0.09, 2.12], "O62": [8.69, 2.07, 7.08], "O70": [10.63, 7.75, 10.23], "O75": [10.86, 8.57, 5.71], "O82": [0.33, 5.36, 6.1], "O96": [1.48, 6.86, 7.7], "O100": [2.43, 1.7, 9.12], "O108": [1.32, 10.23, 10.45], "O109": [10.16, 10.63, 7.86], "Ag110": [1.03, 8.8, 8.62]}}]}